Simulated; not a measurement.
{"formula": "Dy2CdS4", "space_group": "Fd-3m", "property": "electric field gradients and quadrupole couplings", "method": {"name": "r²SCAN+rVV10", "program": "our DFT code", "known_error": "In our tests on 74 crystals, 83 quadrupole couplings of various elements lay typically 10% from the measured ones, and within 25% four times in five, though small ones can be far off."}, "notes": ["The gradients are for atoms at rest. Vzz is the tensor's principal value of largest size. A coupling is the size of eQVzz/h, for the isotope's tabulated quadrupole moment Q (Stone, IAEA, INDC(NDS)-0833, 2021).", "Any hyperfine field from the 4f moments of Dy is left out.", "The remaining notes are on the crystal's structure and ground state.", "Dy is calculated as trivalent, with its 4f electrons held in the core, so their moment and levels are left out. Its PAW file is pslibrary's, regenerated with an added f projector that was set by agreement with VASP.", "The gap in r²SCAN+rVV10 is typically 20 to 30% too narrow, by our tests."], "values": {"sites": {"Dy": {"Vzz_1e21_V_per_m2": null}, "Cd": {"Vzz_1e21_V_per_m2": 0.0}, "S": {"Vzz_1e21_V_per_m2": 5.78, "asymmetry": 0.0, "Vzz_axis": "along ⟨111⟩ (towards a neighbouring Cd)", "isotope": "33S", "quadrupole_coupling_size_MHz": 9.7, "highest_NQR_line_MHz": 4.85}}}, "structure": {"origin_choice": 2, "cell": {"a": 11.189}, "sites": [["Dy", "16c", 0, 0, 0], ["Cd", "8b", 0.375, 0.375, 0.375], ["S", "32e", 0.2433, 0.2433, 0.2433]], "relaxed_in": "r²SCAN+rVV10", "starting_structure": "a calculated one from the Materials Project"}, "ground_state": {"method": "r²SCAN+rVV10", "program": "our DFT code", "energy_above_hull_meV_per_atom": 16, "magnetic_order_without_4f_moments": "none"}, "notes_on_the_results": {"notes": ["In 10²¹ V/m², Vzz comes out as −0.2 (asymmetry 0.00) at Dy. That isn't given as a value, since the 4f electrons are frozen as a round shell, which leaves out their own gradient.", "Among the atoms of S, Vzz lies along 4 different directions.", "By Löwdin's projections, S's p orbital along the axis of Vzz holds 1.60 electrons, and the two across it 1.66 each on average. These counts move charge from anions to cations, so they compare only between sites with like neighbours, and to about 0.03 electron. In our tests an imbalance of under 0.2 electron followed the gradient poorly."]}, "run_times": {"this_property": ["Our DFT code, r²SCAN+rVV10 single point with electric field gradients (14 atoms, 5×5×5 k-mesh): 17 s on 4 vCPUs (AMD EPYC).", "Our DFT code, r²SCAN+rVV10 single point (14 atoms, 5×5×5 k-mesh): 18 s on 4 vCPUs (AMD EPYC).", "Together these used 2.3 vCPU-minutes."]}}